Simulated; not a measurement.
{"formula": "Li3Pu3TaS8", "space_group": "R-3m", "property": "electric field gradients and quadrupole couplings", "method": {"name": "r²SCAN", "program": "dft", "known_error": "In our tests on 74 crystals, none a known magnet or with a U, 83 quadrupole couplings lay typically 10% from the measured ones, but small ones can be far off, and in four salts with nearly degenerate d orbitals Fe's Mössbauer splittings were mostly 1.6 to 3 times too large."}, "notes": ["The gradients are for atoms at rest. Vzz is the tensor's principal value of largest size. A coupling is the size of eQVzz/h, for the isotope's tabulated quadrupole moment Q (Stone, IAEA, INDC(NDS)-0833, 2021). A site's number counts its element's sites in the structure's order.", "Spin–orbit coupling is left out, which can move the gradients at and beside Pu and Ta. In our tests it moved some heavy elements' by next to nothing, and Bi's in Bi₂Se₃ by over half.", "The gradients are those of the magnetic state, whose order, uneven filling of the orbitals or slight distortion can give a site a gradient or an asymmetry that the structure's symmetry forbids. Where it makes a site's atoms differ, the largest is given. An NQR line leaves out the hyperfine field of that order, which would split it.", "The remaining notes are on the crystal's structure and ground state.", "A partly filled 5f shell has several states in r²SCAN, and a calculation can end in one that is up to 0.1 eV per atom above the lowest, with another gap and another ranking of the magnetic orders.", "r²SCAN puts the filled 5f levels of plutonium too high and the empty ones too low, which can close a gap, and then makes its magnetic order unreliable.", "r²SCAN can give a metal moments that are too large, or that the real one lacks, and can choose the wrong order."], "caution": "Some of these results are doubtful; see the notes after them.", "structure": {"cell": {"a": 7.865, "c": 18.339}, "sites": [["Li", "9d", 0.5, 0, 0.5], ["Pu", "9e", 0.5, 0, 0], ["Ta", "3a", 0, 0, 0], ["S", "6c", 0, 0, 0.2467], ["S", "18h", 0.1495, 0.8505, 0.0787]], "relaxed_in": "r²SCAN", "starting_structure": "a calculated one from the Alexandria database"}, "values": {"sites": {"Li": {"Vzz_1e21_V_per_m2": -0.03}, "Pu": {"Vzz_1e21_V_per_m2": null}, "Ta": {"Vzz_1e21_V_per_m2": -6.83, "asymmetry": 0.0, "isotope": "181Ta", "quadrupole_coupling_size_MHz": 524, "highest_NQR_line_MHz": 112}, "S1": {"Vzz_1e21_V_per_m2": -0.01}, "S2": {"Vzz_1e21_V_per_m2": 1.73, "asymmetry": 0.02, "isotope": "33S", "quadrupole_coupling_size_MHz": 2.9, "highest_NQR_line_MHz": 1.45}}}, "ground_state": {"method": "r²SCAN", "program": "dft", "energy_above_hull_meV_per_atom": 62, "magnetic_order": "ferromagnetic", "kind_of_order_is_decided_in_this_method": false}, "notes_on_the_results": {"notes": ["In 10²¹ V/m², Vzz comes out as +22.4 (asymmetry 0.31) at Pu. That isn't given as a value, since the f shell may be partly filled, and this calculation can't be relied on for which of its orbitals are filled.", "At Ta, S1 and S2, a coarser mesh of k-points may change the gradient by up to a quarter, or by 0.04 × 10²¹ V/m² where it is small.", "At Li the asymmetry comes out as 0.43, with Vzz at right angles to c, and 7Li's coupling and highest NQR line as 0.025 and 0.013 MHz. Only Vzz is given as a value, and it shows only that the gradient is near zero, since in a metal so small a one may be mostly the k-mesh's noise.", "At S1 the asymmetry comes out as 0.00, and 33S's coupling and highest NQR line as 0.018 and 0.009 MHz. Only Vzz is given as a value, and it shows only that the gradient is near zero, since in a metal so small a one may be mostly the k-mesh's noise.", "The remaining notes are on the crystal's structure and ground state.", "The ground state's moments on plutonium are the spins alone, without the orbital moments that spin–orbit coupling brings. The real moments on plutonium, and their order, may be quite different, or they may vanish.", "The magnetic order is undecided, since the lowest states are too close to rank with confidence.", "The Ta ions lie on a symmetry axis and, by a rough count from the net moment, may have their d level partly filled. Uniform strains that split it led to no clearly lower state, but no run started from a Jahn–Teller distortion that alternates from ion to ion. So r²SCAN could have missed a gap that needs such a distortion, or an order of the orbitals or charges.", "Spin–orbit coupling takes the ground state's density of states at the Fermi level from 0.48 to 0.35 per eV per atom."]}, "run_times": {"this_property": ["r²SCAN single point with electric field gradients, 2 runs (15 atoms, spin-polarised): 92 s (7×7×7 k-mesh) and 1.9 min (676 k-points) on 16 vCPUs (Intel Xeon)."]}}